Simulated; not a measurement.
{"formula": "BaTm2CoO5", "space_group": "Pnma", "property": "surface energy and band edges", "of": {"face": "(1 0 0)", "termination": "2 O, with Tm at 0.11 Å beneath it as cut"}, "method": {"name": "r²SCAN+U (U = 2.3 eV on Co) on a slab, with HSE06 for the band edges that are marked so", "program": "our DFT code", "known_error": "Magnets with a gap are untested, and on ten faces of other crystals ionisation energies were on average 0.8 eV too low in r²SCAN and 0.4 eV off in HSE06, and up to 1.7 and 1.1 too low. No slab in those tests had a U."}, "notes": ["The slab was started in the crystal's magnetic order, and no other was tried at the face.", "The band edges are the crystal's own, and leave out the face's states in the gap.", "The moments are sizes, for each element's outermost atoms, however deep those lie. Each is within a sphere whose radius is about 0.4 of its atom's shortest bond, so a change in that bond at the face changes the value by that alone.", "The cut breaks 15.2 Ba–O (2.70 to 3.03 Å) and 10.2 Tm–O (2.26 Å) bonds per nm², for the two new faces together.", "The band edges leave out the 4f levels of Tm, which may really lie in the gap and set the ionisation energy or the affinity.", "The slab is bare and stoichiometric. A learned potential (PET-OMat) chose its cut and starting positions, from which r²SCAN+U relaxed it, with its middle held. A reconstruction may have been missed.", "The remaining notes are on the crystal's structure and ground state.", "Tm is calculated as trivalent, with its 4f electrons held in the core, so their moment and levels are left out. Its PAW file is pslibrary's, regenerated with an added f projector that was set by agreement with VASP.", "Tm's empty 4f level may really lie below the conduction band, and narrow the gap.", "In our tests on oxides, the gap in r²SCAN with a U missed measured ones by 0.5 eV on average, and was about as often too wide as too narrow.", "r²SCAN+U can choose the wrong magnetic order, or give one to a crystal that really has none."], "caution": "Some of these results are doubtful; see the notes after them.", "values": {"surface_energy_J_per_m2": 1.25, "ionisation_energy_eV": 4.24, "electron_affinity_eV": 1.31, "ionisation_energy_hse06_eV": 4.8, "electron_affinity_hse06_eV": 0.89, "gap_at_face_eV": 2.69, "filled_surface_states_above_valence_top_eV": 0.24, "tensile_surface_stress_averaged_over_directions_N_per_m": -0.1, "outer_atoms_move_out_from_slab_middle_A": {"O": -0.12}, "moment_within_spheres_of_topmost_atoms_μB": {"Co": 2.46}, "their_moment_within_spheres_in_the_crystal_μB": {"Co": 2.49}}, "structure": {"cell": {"a": 12.129, "b": 5.65, "c": 6.971}, "sites": [["Ba", "4c", 0.0997, 0.25, 0.0794], ["Tm", "4c", 0.2084, 0.25, 0.6215], ["Tm", "4c", 0.4257, 0.25, 0.9021], ["Co", "4c", 0.3467, 0.25, 0.307], ["O", "4c", 0.3968, 0.25, 0.5797], ["O", "8d", 0.0655, 0.5013, 0.6651], ["O", "8d", 0.2246, 0.5003, 0.3639]], "relaxed_in": "r²SCAN+U (U = 2.3 eV on Co)", "starting_structure": "a calculated one from the Materials Project", "slab": {"atoms": 144, "thickness_A": 24.3, "surface_cell": {"a": 8.97, "b": 8.97, "gamma": 101.9}}}, "ground_state": {"method": "r²SCAN+U", "program": "our DFT code", "energy_above_hull_meV_per_atom": 0, "magnetic_order_without_4f_moments": "antiferromagnetic"}, "notes_on_the_results": {"notes": ["In HSE06 the crystal and the slab may have their open shells in different states, so its band edges are less sure.", "In the slab's middle, the orbitals that have a U started from the crystal's own filling. Near its faces they went on from a thinner slab's, which had started from that too. The free atoms were slightly shaken. Some or all of the outer Co ions ended in another filling than the crystal's. The outer ions' other fillings weren't searched, and one may lie lower.", "The remaining notes are on the crystal's structure and ground state.", "Learned potentials relaxed some other structures of this formula and put them higher, and DFT didn't calculate them, so one may still be lower."]}, "run_times": {"this_property": ["The learned potential PET-OMat, first guess at the structure, which DFT may not use (72 atoms): 11 s on 4 vCPUs (Intel Xeon).", "The learned potential PET-OMat, screening and relaxations of candidate slabs, 5 runs: from 12 s (at most 96 atoms) to 8.8 min (at most 200 atoms, 6 faces) on 16 vCPUs (AMD EPYC), summing to 17 min.", "Our DFT code, r²SCAN+U relaxation in a fixed cell, 8 runs (spin-polarised): from 8.7 min (72 atoms, 16 k-points, 10 steps) to 54 min (144 atoms, 4 k-points, cell with vacuum, 10 steps) on 16 vCPUs (Intel Xeon), summing to 3.1 h.", "Our DFT code, r²SCAN+U relaxation in a fixed cell (216 atoms, 4 k-points, spin-polarised, cell with vacuum, 6 steps): 18 min on 32 vCPUs (Intel Xeon).", "Our DFT code, r²SCAN+U single point, 11 runs (spin-polarised): from 35 s (72 atoms, 18 k-points) to 13 min (144 atoms, 9 k-points, cell with vacuum) on 16 vCPUs, summing to 58 min.", "Our DFT code, r²SCAN+U single point with band energies, 3 runs (spin-polarised): from 65 s (72 atoms, 8 k-points, bands at 1 k-point) to 36 min (216 atoms, 4 k-points, bands at 14 k-points, cell with vacuum) on 16 vCPUs (Intel Xeon), summing to 64 min.", "Our DFT code, HSE06 single point with band energies (72 atoms, 4 k-points, bands at 1 k-point, spin-polarised): 46 min on 32 vCPUs (Intel Xeon).", "Our DFT code, HSE06 single point (72 atoms, 4 k-points, spin-polarised, cell with vacuum): 5.4 h on 32 vCPUs (Intel Xeon).", "Our DFT code, HSE06 single point, with its SCF unconverged (144 atoms, 2 k-points, spin-polarised, cell with vacuum): 2.1 h on 32 vCPUs (Intel Xeon).", "Our DFT code, HSE06 single point, out of memory (144 atoms, 2 k-points, spin-polarised, cell with vacuum): 41 s on 16 vCPUs (Intel Xeon).", "Together these used 360 vCPU-hours.", "These runs were for 4 cuts of its faces together."]}}